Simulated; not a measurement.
{"formula": "MgAg", "space_group": "Pm-3m", "property": "orbital make-up of the electronic states", "method": {"name": "r²SCAN, with Löwdin's projections of the states", "program": "our DFT code", "known_error": "In our tests on 61 crystals, our DFT code and VASP agreed within 0.05 eV on a centre and 1 point on a share nine times in ten, but another choice of orbitals often changes a share by 10 to 60% of itself, and typically moves a centre by 0.1 eV, or by 0.3 for an early metal's d and 0.7 for a metal's p."}, "notes": ["Our DFT code projects the states on free atoms' orbitals, made orthogonal by Löwdin's method, and our own script averages over energy, so counts and shares are approximate.", "A shell's centre is the mean energy of the middle 80% of its filled states, over all its element's atoms, and its marks are the means around their 10% and 90% points. Its count includes its share of the bonds, so a formally empty shell has one too.", "Energies are from the Fermi level, and states are counted down to −12 eV. A shell may have gaps between its marks, so its centre is a mean and needn't be a level. Weight in a distant band can pull a mark far out, and the centre too.", "Densities of states are of both spins, and are converged to about 5%, except beside narrow peaks and in dips. Those at the Fermi level are averaged over about 0.1 eV, so beside a steep edge they take in its tail."], "caution": "Some of these results are doubtful; see the notes after them.", "values": {"filled_shells": {"Ag 4d": {"electrons_per_atom": 9.9, "centre_eV": -5.37, "lower_mark_eV": -6.0, "upper_mark_eV": -4.7}}, "states_at_the_fermi_level_per_eV_per_atom": 0.27, "mean_states_per_eV_per_atom_in_ranges_from_the_fermi_level": {"−1.5 to 0 eV": 0.31, "−0.3 to 0 eV": 0.28, "0 to 0.3 eV": 0.27, "0 to 1.5 eV": 0.24}, "shares_at_the_fermi_level_percent": {"Ag 4d": 5, "the rest": 95}, "states_at_the_fermi_level_per_eV_per_atom_of_its_element": {"Ag 4d": 0.025}}, "structure": {"cell": {"a": 3.304}, "sites": [["Mg", "1a", 0, 0, 0], ["Ag", "1b", 0.5, 0.5, 0.5]], "relaxed_in": "r²SCAN", "starting_structure": "a calculated one from the Open Quantum Materials Database"}, "ground_state": {"method": "r²SCAN", "program": "our DFT code", "energy_above_hull_meV_per_atom": 0, "magnetic_order": "none"}, "notes_on_the_results": {"notes": ["Within 1.5 eV of the Fermi level the density of states, per eV and atom and averaged over about 0.1 eV, is highest (0.33) at −1.00 eV. Within 1.5 eV of the Fermi level it is lowest (0.23) at +1.35 eV.", "The rest of the states lies in shells that aren't named, such as most elements' outer s, or in no orbital, as between the atoms. At the Fermi level it is so large that the named shells are a poor description. Most metals' empty p shells aren't projected on, so their neighbours' counts and shares take in part of that weight.", "The remaining notes are on the crystal's structure and ground state.", "The crystal's relaxation began in space group Pmma with 4 atoms in the primitive cell, and ended within 0.03 Å of the higher symmetry of space group Pm-3m."]}, "run_times": {"this_property": ["Our DFT code, r²SCAN single point with density of states (2 atoms, 11×11×11 k-mesh, 20×20×20 k-mesh for the density of states): 5 s on 4 vCPUs (AMD EPYC)."]}}